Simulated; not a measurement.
{"formula": "BiInTe", "space_group": "Pnma", "property": "lattice thermal conductivity", "of": {"temperature_K": 300}, "method": {"name": "the phonons' Boltzmann equation with three-phonon, four-phonon and isotope scattering, and wave-like tunnelling between branches, on forces from r²SCAN+rVV10", "program": "The DFT code, phono3py 4.13 and FourPhonon 1.3, with our own scripts for the force constants", "known_error": "In our test of r²SCAN near 300 K on 44 crystals that are bonded in three dimensions, it lay typically 13% above single crystals' measured values and 50% above polycrystals', and one in ten was off by a factor of 2."}, "notes": ["The crystal is taken as perfectly ordered, and any mixing of its elements on one kind of site, as in a solid solution, would usually lower the conductivity, and greatly if their masses differ widely.", "The conductivity is a mean over directions, for the perfect lattice as it is at 0 K, whether or not that survives to this temperature.", "The force constants were fitted to the forces in 118 randomly displaced supercells, with Born charges found by perturbation theory with r²SCAN.", "The strongest bonds set the cubic forces' share, which says little of a loosely held atom.", "The carriers' medians are weighted by the heat that each mode carries, and that of the free path needn't be the product of the other two. These medians follow whichever modes still carry the heat, so more scattering can raise them.", "The carriers' speed along a direction is only its part that way, and the figures that name no direction are of the mean.", "Branches are counted from the lowest at each wavevector.", "The phonons' mesh has 585 wavevectors, and a listed mode's share of the heat is that of all its equivalent wavevectors together. The modes nearest Γ also stand for the longer waves that the mesh misses, so their shares, and those of the lowest frequencies, depend on the mesh.", "Tunnelling between branches is in the conductivity, and is left out of the shares of the heat and of the medians.", "The grains' walls are taken to scatter every phonon. The values by axis within one grain have the bulk crystal's tunnelling.", "Wavevectors q are in the reciprocal axes of the conventional cell.", "The vibrations are calculated without spin–orbit coupling, which can shift them with such heavy atoms.", "The remaining notes are on the crystal's structure and ground state.", "The ground state's two gaps alone don't show whether spin–orbit coupling has inverted the bands.", "Without spin–orbit coupling, the gap in r²SCAN+rVV10 of a compound of Pb, Bi or Po can be far wider than the real one, as it is in PbTe and Bi₂Te₃.", "With spin–orbit coupling a gap in r²SCAN+rVV10 is usually too narrow, unless the bands are inverted, so it needn't be nearer the real one than the gap without."], "values": {"conductivity_W_per_m_K": 2.4, "conductivity_by_axis_W_per_m_K": {"a": 1.9, "b": 4.2, "c": 1.1}, "isotopically_pure_conductivity_W_per_m_K": 2.4, "conductivity_in_100_nm_grains_W_per_m_K": 1.5, "conductivity_by_axis_within_one_100_nm_grain_W_per_m_K": {"a": 1.1, "b": 2.6, "c": 0.73}, "frequency_below_which_heat_is_carried_in_100_nm_grains_cm-1": {"50%": 31, "90%": 55}, "percent_of_heat_by_the_lowest_three_branches_in_100_nm_grains": 47, "lattice_thermal_diffusivity_mm2_per_s": 2.1, "isochoric_heat_capacity_MJ_per_m3_K": 1.17, "heat_carriers": {"median_free_path_nm": 50, "median_speed_km_per_s": 1.2, "median_lifetime_ps": 38, "percent_of_heat_capacity_that_carries_half_the_heat": 1.5}, "heat_carriers_along_the_best_direction": {"median_speed_km_per_s": 0.95, "median_lifetime_ps": 37, "percent_of_heat_capacity_that_carries_half_the_heat": 1.4}, "heat_carriers_along_the_worst_direction": {"median_speed_km_per_s": 0.74, "median_lifetime_ps": 46, "percent_of_heat_capacity_that_carries_half_the_heat": 0.56}, "frequency_below_which_heat_is_carried_cm-1": {"50%": 24, "90%": 49}, "percent_of_heat_by_frequency_cm-1": {"0 to 10": 9, "10 to 20": 31, "20 to 30": 23, "30 to 40": 18, "40 to 50": 10, "50 to 60": 4, "over 60": 5}, "percent_of_heat_by_branch": {"1": 25, "2": 18, "3": 17, "4": 6, "5": 10, "6": 4, "7 to 36": 20}, "modes_that_carry_the_most_heat": [{"branch": 3, "at": "q = (0, 1/15, 0)", "equivalent_wavevectors": 2, "frequency_cm-1": 14, "speed_km_per_s": 2.7, "lifetime_ps": 280, "percent_of_heat": 5.2}, {"branch": 3, "at": "q = (0, 1/15, 1/13)", "equivalent_wavevectors": 4, "frequency_cm-1": 19, "speed_km_per_s": 2.6, "lifetime_ps": 91, "percent_of_heat": 2.6}, {"branch": 1, "at": "q = (1/3, 1/15, 1/13)", "equivalent_wavevectors": 8, "frequency_cm-1": 12, "speed_km_per_s": 1.6, "lifetime_ps": 97, "percent_of_heat": 2.1}, {"branch": 1, "at": "q = (0, 1/15, 1/13)", "equivalent_wavevectors": 4, "frequency_cm-1": 7, "speed_km_per_s": 1.3, "lifetime_ps": 250, "percent_of_heat": 1.8}, {"branch": 5, "at": "q = (1/3, 1/15, 1/13)", "equivalent_wavevectors": 8, "frequency_cm-1": 24, "speed_km_per_s": 2.2, "lifetime_ps": 37, "percent_of_heat": 1.7}, {"branch": 1, "at": "q = (0, 1/15, 0)", "equivalent_wavevectors": 2, "frequency_cm-1": 8, "speed_km_per_s": 1.6, "lifetime_ps": 270, "percent_of_heat": 1.6}, {"branch": 5, "at": "q = (1/3, 1/15, 0)", "equivalent_wavevectors": 4, "frequency_cm-1": 22, "speed_km_per_s": 2.5, "lifetime_ps": 47, "percent_of_heat": 1.6}, {"branch": 1, "at": "q = (1/3, 0, 1/13)", "equivalent_wavevectors": 4, "frequency_cm-1": 9, "speed_km_per_s": 1.5, "lifetime_ps": 130, "percent_of_heat": 1.5}], "heat_capacity_weighted_anharmonic_linewidth_percent_of_frequency": 1.0, "cubic_forces_at_classical_thermal_displacements_percent_of_harmonic": 20, "four_phonon_percent_of_heat_carrying_phonons_scattering": 11, "tunnelling_percent_of_conductivity": 2}, "structure": {"cell": {"a": 17.417, "b": 4.414, "c": 5.393}, "sites": [["Bi", "4c", 0.0322, 0.25, 0.1655], ["In", "4c", 0.1699, 0.25, 0.8651], ["Te", "4c", 0.3261, 0.25, 0.0216]], "relaxed_in": "r²SCAN+rVV10", "starting_structure": "a calculated one from the Open Quantum Materials Database"}, "ground_state": {"method": "r²SCAN+rVV10", "program": "dft", "energy_above_hull_meV_per_atom": 0, "magnetic_order": "none"}, "notes_on_the_results": {"notes": ["The conductivity would be 14% higher without four-phonon scattering, and 4% lower in the relaxation-time approximation.", "Our own correction for the longest sound waves, which phono3py's mesh samples poorly, gives 11% of the conductivity.", "By the fitted force constants, the lowest optical mode at Γ is 25 cm⁻¹, moving the atoms mostly along b, with 90% of its kinetic energy on Bi; and the lowest mode of the waves that double the cell, at q = (1/2, 0, 0), is 15 cm⁻¹, moving the atoms mostly along c, with 44% of its kinetic energy on Bi, 29% on Te and 27% on In. Under 40 cm⁻¹ the fit can be off by tens of cm⁻¹, and can hide a weak instability.", "A separate calculation of its harmonic spectrum, by frozen waves, found no imaginary mode at its own wavevectors."]}, "run_times": {"this_property": ["Drawing of randomly displaced supercells: 2 s on 4 vCPUs (AMD EPYC).", "r²SCAN+rVV10 single point, 106 runs: from 18 s (36 atoms, 6 k-points) to 4.3 min (60 atoms, 4 k-points) on 4 vCPUs, summing to 90 min.", "r²SCAN+rVV10 single point, 16 runs: from 7 s (36 atoms, 6 k-points) to 26 s (48 atoms, 4 k-points) on 16 vCPUs, summing to 3.7 min.", "r²SCAN DFPT permittivity and Born charges with their ground state (12 atoms, 112 k-points, further k-points of its own for the field's response): 1.8 min on 16 vCPUs (AMD EPYC).", "phono3py and FourPhonon, phonon Boltzmann transport with three-phonon scattering and randomly sampled four-phonon processes, after a fit of force constants to given forces (12 atoms, 585 three-phonon q-points): 3.3 min on 16 vCPUs (Intel Xeon).", "Together these used 8.4 vCPU-hours."]}}